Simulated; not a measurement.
{"formula": "Y2Rh5Zn2Sb", "space_group": "P4/mbm", "property": "optical response and colour of a metal", "method": {"name": "r²SCAN", "program": "dft", "known_error": "In our tests on 21 metals, its reflectance near 633 nm missed the measured one by 4 percentage points in the median, but by 19 to 28 in copper, TiN and AuAl₂, and in an earlier test by 38 in VN."}, "notes": ["The spectrum is that of independent particles, without local fields or spin–orbit coupling. The free electrons' damping isn't calculated, but taken as 0.1 eV. The transitions between bands are smeared by 0.1 eV, and their lifetimes, which would smooth peaks and dips, are left out.", "A reflectance is a flat surface's at normal incidence, and the colour is that of its mirror reflection in daylight. They and ε are means over polarisations. The film is free-standing and has that mean ε, and the sunlight is AM1.5G. The sphere is far smaller than the wavelength, and a value for a range is a mean over photon energy.", "The lowest plasmon is taken as the first energy at which ε₁ rises through zero with an ε₂ under 2, or under 5 if that zero is sharp. The strongest peak of energy loss can lie far higher. Over 8 eV ε₁ often grazes zero, so the plasmon can be many eV wide, and another zero could have counted. Its energy hasn't been tested against measurement."], "values": {"unscreened_plasma_energy_of_free_electrons_eV": 3.41, "least_unscreened_plasma_energy_over_polarisations_eV": 2.48, "polarisation_of_plasmon_and_onset": "along c", "lowest_plasmon_eV": 12.85, "interband_onset_eV": null, "reflectance_percent": {"450 nm": 46, "550 nm": 54, "633 nm": 59, "650 nm": 59}, "permittivity_at_633_nm": {"ε1": -2.8, "ε2": 20}, "interband_ε2": {"0.5 eV": 47, "0.75 eV": 37, "1 eV": 38, "1.25 eV": 34, "1.5 eV": 27, "2 eV": 19, "3 eV": 11, "5 eV": 11}, "plasmonic_quality_−ε1/ε2_at_633_nm": 0.14, "colour_CIELAB": {"L*": 78, "a*": 1, "b*": 8, "C*": 8}, "sunlight_absorbed_by_an_opaque_piece_percent": 43, "daylight_through_a_10_nm_film_percent": 27, "width_of_hyperbolic_range_eV": 0.0, "absorption_of_a_small_sphere_in_water_um2_per_um3": {"400 to 700 nm": 17, "700 to 1350 nm": 4.5}, "mean_interband_ε2_from_800_to_2500_nm": 36}, "structure": {"cell": {"a": 9.635, "c": 3.618}, "sites": [["Y", "4g", 0.1737, 0.6737, 0], ["Rh", "2c", 0, 0.5, 0.5], ["Rh", "8j", 0.0681, 0.2056, 0.5], ["Zn", "4g", 0.3765, 0.8765, 0], ["Sb", "2a", 0, 0, 0]], "relaxed_in": "r²SCAN", "starting_structure": "a calculated one from the Alexandria database"}, "ground_state": {"method": "r²SCAN", "program": "dft", "energy_above_hull_meV_per_atom": 20, "magnetic_order": "none"}, "notes_on_the_results": {"notes": ["The free electrons' plasma energy is 3.41 eV (2.5 across c and 4.8 along c). The plasmon is given for light polarised along c, where the crystal conducts best. That polarisation's ε₁ first rises through zero at 0.99 eV, but with an ε₂ of 47 that is too damped to count as a plasmon. The lowest zero that is sharp, or has little loss, is the plasmon at 12.85 eV.", "For light polarised along c, the ε₂ of the transitions between bands is already over 1 at 0.3 eV, the lowest energy that is looked at, so no onset is given. A clear window, in which it stays under 1 just above the plasmon, is looked for only where the plasmon lies under 5 eV.", "At 633 nm, by axis, ε is 2.1 + 22i across c and −13 + 16i along c. Depending on the polarisation, it reflects 53% across c and 69% along c, a contrast of 16 points.", "The absorption of a small sphere of it in water has no strong, clear peak between 0.5 and 5 eV, but rises to 48 μm² per μm³ by 5 eV. The sphere's plasmon needs ε₁ near −3.5 and a small ε₂.", "From 1.02 eV to 2.60 eV, ε₁ is negative for one polarisation and positive for another, and that is the widest of several such stretches. But to count as hyperbolic it has to be larger in size than ε₂ in both, and no such range is 0.05 eV wide. Within that stretch it comes nearest at 1.76 eV, where ε is 4.8 + 21i across c and −17 + 23i along c."]}, "run_times": {"this_property": ["r²SCAN single point with independent-particle optics (20 atoms, 192 k-points, 96-point k-mesh for the optics, 320 bands, k·p interpolation between the k-points): 6.4 min on 4 vCPUs (Intel Xeon)."]}}